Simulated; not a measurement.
{"formula": "Rb2BrF", "space_group": "P4/nmm", "property": "relaxed structure and formation energy", "method": {"name": "r²SCAN+rVV10", "program": "dft"}, "notes": ["A learned potential took the relaxation's first steps, and DFT finished it. No distortion of lower symmetry was looked for, except any that an order of spins or orbitals brings, so the crystal may be unstable against one.", "The hull is built from a list of measured and predicted phases of these elements, in the same method. Most of those were relaxed by a learned potential and then loosely by DFT, which in a few left the potential's cell as it was.", "A label such as Rb1 counts that element's sites, in the structure's order.", "The formation energy is relative to bcc Rb, solid Br₂ and F₂ molecules.", "Our list of phases has no other structure of this formula, so none was compared.", "The gap of a halide in r²SCAN+rVV10 is typically 25 to 35% too narrow, by our tests."], "structure": {"origin_choice": 2, "cell": {"a": 5.043, "c": 9.942}, "sites": [["Rb", "2a", 0.75, 0.25, 0], ["Rb", "2c", 0.25, 0.25, 0.3504], ["Br", "2c", 0.25, 0.25, 0.698], ["F", "2c", 0.25, 0.25, 0.092]], "relaxed_in": "r²SCAN+rVV10", "before_relaxation": {"source": "a calculated one from the Alexandria database", "space_group": "P4/nmm", "origin_choice": 2, "cell": {"a": 5.187, "c": 10.314}, "sites": [["Rb", "2a", 0.75, 0.25, 0], ["Rb", "2c", 0.25, 0.25, 0.3457], ["Br", "2c", 0.25, 0.25, 0.6857], ["F", "2c", 0.25, 0.25, 0.0881]]}}, "values": {"formation_energy_eV_per_atom": -2.421, "energy_above_hull_meV_per_atom": 30, "cohesive_energy_eV_per_atom": 3.43, "band_gap_eV": 4.87, "gap_is_direct": true, "least_direct_gap_eV": 4.87, "density_g_per_cm3": 3.54, "volume_Å3_per_atom": 31.61, "magnetic_order": "none", "dimensions_of_bonding": 3, "is_polar": false, "nearest_neighbours_Å": {"Rb–F": 2.57, "Rb–Br": 3.46}, "neighbours": {"Rb1": "4 F at 2.68 Å, 4 Rb at 3.57 Å and 4 Br at 3.92 Å [RbF₄Br₄ triangular dodecahedron]", "Rb2": "1 F at 2.57 Å and 5 Br (1 at 3.46 and 4 at 3.60 Å) [RbFBr₅ octahedron, angles 82 to 98°]", "Br": "9 Rb (1 at 3.46, 4 at 3.60 and 4 at 3.92 Å)", "F": "5 Rb (1 at 2.57 and 4 at 2.68 Å)"}, "lowest_mixture_of_other_formulas": [{"formula": "RbBr", "space_group": "Pm-3m", "share_of_atoms": 0.5, "formation_energy_eV_per_atom": -1.985, "structure_is_from": "the Materials Project"}, {"formula": "RbF", "space_group": "Fm-3m", "share_of_atoms": 0.5, "formation_energy_eV_per_atom": -2.916, "structure_is_from": "the Materials Project"}], "energy_above_that_mixture_meV_per_atom": 30}, "notes_on_the_results": {"notes": ["The RbBr in the mixture lies 3 meV per atom below its usual form, which is in space group Fm-3m (COD 9009737).", "The relaxed crystal is itself among the listed phases, one from Alexandria.", "No moments survive from a start with parallel spins.", "The band gap is direct, at Γ."], "on_the_method": {"known_error": "On compounds with a large volume per atom in our tests, it missed measured formation enthalpies by 0.06 eV per atom and volumes by 1.7% on average. Its competing phases and elements may have used any of our builds. Put on one zero, their energies agreed within 0.13 meV per atom in nine of ten, but about one magnetic run in fifty ended in another state."}}, "run_times": {"relaxation_and_ground_state": ["The learned potential PET-MAD, first guess at the structure, which DFT may not use (8 atoms): 13 s on 4 vCPUs (AMD EPYC).", "r²SCAN+rVV10 single point, 2 runs (8 atoms): 8 s (144 k-points) and 10 s (75 k-points, spin-polarised) on 4 vCPUs (Intel Xeon).", "r²SCAN+rVV10 relaxation (8 atoms, 75 k-points, 5 steps): 9 s on 4 vCPUs (Intel Xeon).", "r²SCAN+rVV10 single point with band energies, 2 runs (8 atoms, 75 k-points): 4 s (bands at 3 k-points) and 11 s (bands at 43 k-points) on 4 vCPUs (Intel Xeon).", "Together these used 3.7 vCPU-minutes."]}}